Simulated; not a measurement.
{"formula": "VRhP", "space_group": "Pnma", "property": "Bader charges", "method": {"name": "r²SCAN, with Bader's analysis of the density", "program": "our DFT code", "known_error": "In our tests on over 100 crystals, our DFT code's and VASP's mean charges of an element differed by 0.01 e in the median, and by about 0.3 e at most, in perchlorates, where our DFT code's match a calculation with all the electrons."}, "notes": ["A Bader charge is not an oxidation state: in a salt it's usually smaller, and in an alloy it also counts how the atoms share the space.", "Our own script averages the atoms' charges, and gives any maximum of the density on a bond between two like atoms of a non-metal or metalloid to those atoms.", "The remaining notes are on the crystal's structure and ground state.", "r²SCAN can choose the wrong magnetic order, or give one to a crystal that really has none."], "caution": "The crystal's structure or ground state is in some doubt; see the notes after the results.", "values": {"mean_charges_e": {"V": 1.2, "Rh": -0.5, "P": -0.7}, "mean_basin_volumes_Å3": {"V": 10.1, "Rh": 15.3, "P": 14.5}}, "structure": {"cell": {"a": 6.113, "b": 3.723, "c": 6.997}, "sites": [["V", "4c", 0.0283, 0.25, 0.1699], ["Rh", "4c", 0.1456, 0.25, 0.5655], ["P", "4c", 0.257, 0.25, 0.8771]], "relaxed_in": "r²SCAN", "starting_structure": "a calculated one, made by putting other elements into a structure from the Materials Project or the Crystallography Open Database and relaxing it with the learned potential PET-OMat"}, "ground_state": {"method": "r²SCAN", "program": "our DFT code", "energy_above_hull_meV_per_atom": 0, "magnetic_order": "antiferromagnetic"}, "notes_on_the_results": {"notes": ["The remaining notes are on the crystal's structure and ground state.", "Calculated moments can open a gap as narrow as this crystal's in one that is really a metal, as r²SCAN's do in TaSe₂, though a real gap may also be wider."]}, "run_times": {"this_property": ["Our DFT code, r²SCAN single point with Bader charges (12 atoms, 240 k-points, spin-polarised): 2.0 min on 4 vCPUs (AMD EPYC)."]}}